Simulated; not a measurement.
{"formula": "CaZnOS", "space_group": "Cmc2_1", "property": "large polarons", "method": {"name": "r²SCAN, by Fröhlich's model and Feynman's solution of it, from the band masses, the Born charges and the vibrations at Γ", "program": "dft", "known_error": "In our tests on six simple semiconductors and halides, the electrons' coupling lay within 20% of the value that follows from measurements in five (listed by Devreese, arXiv:cond-mat/0004497) and was half of it in CuCl (whose measured phonon we took from memory), and holes, edges of d or f bands and compounds of Pb, Bi or Po weren't tested."}, "notes": ["Masses are in electron masses, at the polar phonons' energy from each band edge, and α is the Fröhlich coupling. The model leaves out short-range forces, which can trap a carrier whatever its α.", "The remaining notes are on the crystal's structure and ground state.", "The gap in r²SCAN is typically 20 to 30% too narrow, by our tests."], "values": {"electron_frohlich_coupling": 1.18, "electron_polaron_binding_meV": 62, "electron_polaron_mass_m_e": 0.38, "hole_frohlich_coupling": 1.9, "hole_polaron_binding_meV": 101, "hole_polaron_mass_m_e": 1.0, "mean_longitudinal_polar_phonon_meV": 52}, "structure": {"cell": {"a": 3.75, "b": 13.137, "c": 5.711}, "sites": [["Ca", "4a", 0, 0.1581, 0], ["Zn", "4a", 0, 0.4357, 0.0911], ["O", "4a", 0, 0.4348, 0.4376], ["S", "4a", 0, 0.1671, 0.495]], "relaxed_in": "r²SCAN", "starting_structure": "a calculated one from the Open Quantum Materials Database"}, "ground_state": {"method": "r²SCAN", "program": "dft", "energy_above_hull_meV_per_atom": 24, "magnetic_order": "none"}, "notes_on_the_results": {"notes": ["ε∞ is 4.31 and ε₀ is 9.77, and 1/ε∞ − 1/ε₀, as a mean over directions, is 0.129. The longitudinal polar modes that screen most lie between 37 and 74 meV.", "Electrons, at Γ: the conductivity mass is 0.31, and α uses ⟨√m⟩² = 0.31. Summed over the polar modes, α is 1.18, and with a mean phonon of 52 meV the length √(ħ/2mω) is 15.4 Å. The polaron is bound by 62.3 meV, and its mass is 0.38.", "Holes, at Γ: the conductivity mass is 0.60, and α uses ⟨√m⟩² = 0.79. Summed over the polar modes, α is 1.90, and with a mean phonon of 52 meV the length √(ħ/2mω) is 9.6 Å. The polaron is bound by 101 meV, and its mass is 1.0. With the band's anisotropy, the coupling is taken to add to the polaron's mass as α = 2.65 would in a round band. By direction and band, the masses run from about 0.24 to 2.3 or more, so one mass stands for them only roughly.", "The remaining notes are on the crystal's structure and ground state.", "Another structure of this formula, one from the Materials Project in space group P6_3mc, lies 19 meV per atom below the crystal."]}, "run_times": {"this_property": ["r²SCAN DFPT Γ-point phonons, permittivity and Born charges with their ground state (8 atoms, 72 k-points, further k-points of its own for the field's response): 49 s on 16 vCPUs (Intel Xeon).", "r²SCAN single point with band energies (8 atoms, 72 k-points, bands at 56 k-points): 20 s on 4 vCPUs (Intel Xeon).", "Together these used 14 vCPU-minutes."]}}